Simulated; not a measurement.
{"formula": "Tl2HCl3", "space_group": "P-1", "property": "orbital make-up of the electronic states", "method": {"name": "r²SCAN+rVV10, with Löwdin's projections of the states", "program": "our DFT code", "known_error": "In our tests on 61 crystals, our DFT code and VASP agreed within 0.05 eV on a centre and 1 point on a share nine times in ten, but another choice of orbitals often changes a share by 10 to 60% of itself, and typically moves a centre by 0.1 eV, or by 0.3 for an early metal's d and 0.7 for a metal's p."}, "notes": ["Our DFT code projects the states on free atoms' orbitals, made orthogonal by Löwdin's method, and our own script averages over energy, so counts and shares are approximate.", "A shell's centre is the mean energy of the middle 80% of its filled states, over all its element's atoms, and its marks are the means around their 10% and 90% points. Its count includes its share of the bonds, so a formally empty shell has one too.", "Energies are from the valence-band top, and states are counted down to −12 eV, or −17 for Tl 6s, Tl 6p and Cl 3p. A shell may have gaps between its marks, so its centre is a mean and needn't be a level. Weight in a distant band can pull a mark far out, and the centre too.", "The shares of the highest filled and the lowest empty state are means over any states that are degenerate with them. Those within 0.3 eV can differ, since a flatter band nearby can outweigh that state.", "The rest of the states lies in shells that aren't named, such as most elements' outer s, or in no orbital, as between the atoms.", "These states are calculated without spin–orbit coupling, which would split Tl 6p.", "The remaining notes are on the crystal's structure and ground state.", "Without spin–orbit coupling, the gap in r²SCAN+rVV10 of a halide of Tl or Pb is typically about 10% too narrow.", "With spin–orbit coupling a gap in r²SCAN+rVV10 is usually too narrow, so it needn't be nearer the real one than the gap without."], "caution": "The crystal's structure or ground state is in some doubt; see the notes after the results.", "structure": {"cell": {"a": 5.271, "b": 6.517, "c": 10.647, "alpha": 93, "beta": 113.85, "gamma": 86.91}, "sites": [["Tl", "2i", 0.1293, 0.2741, 0.3976], ["Tl", "2i", 0.1913, 0.271, 0.936], ["H", "2i", 0.3669, 0.6583, 0.3218], ["Cl", "2i", 0.195, 0.8056, 0.4098], ["Cl", "2i", 0.1787, 0.8109, 0.9056], ["Cl", "2i", 0.5058, 0.4754, 0.7448]], "relaxed_in": "r²SCAN+rVV10", "starting_structure": "a calculated one from the Alexandria database"}, "values": {"filled_shells": {"Tl 6s": {"electrons_per_atom": 1.9, "centre_eV": -3.12, "lower_mark_eV": -4.7, "upper_mark_eV": -0.4}, "Tl 6p": {"electrons_per_atom": 0.7, "centre_eV": null, "lower_mark_eV": null, "upper_mark_eV": -1.1}, "H 1s": {"electrons_per_atom": 0.5, "centre_eV": -6.13, "lower_mark_eV": -6.3, "upper_mark_eV": -5.2}, "Cl 3p": {"electrons_per_atom": 5.4, "centre_eV": -2.04, "lower_mark_eV": -4.8, "upper_mark_eV": -0.7}}, "shares_within_0.3_eV_of_the_valence_band_top_percent": {"Cl 3p": 64, "Tl 6s": 32, "Tl 6p": 4, "the rest": 1}, "shares_within_0.3_eV_of_the_conduction_band_bottom_percent": {"Tl 6p": 81, "Cl 3p": 4, "Tl 6s": 1, "H 1s": 1, "the rest": 13}, "shares_of_the_highest_filled_state_percent": {"Cl 3p": 65, "Tl 6s": 32, "Tl 6p": 2, "the rest": 1}, "shares_of_the_lowest_empty_state_percent": {"Tl 6p": 85, "Cl 3p": 1, "the rest": 13}}, "ground_state": {"method": "r²SCAN+rVV10", "program": "our DFT code", "energy_above_hull_meV_per_atom": 40, "magnetic_order": "none"}, "notes_on_the_results": {"notes": ["Part of Tl 6p lies far down, among the s bands, which pull its lower mark down to −14.5 eV, and can pull its centre too, which comes out at −4.45 eV, so neither is given as a value.", "The remaining notes are on the crystal's structure and ground state.", "The crystal's relaxation moved far from the starting structure."]}, "run_times": {"this_property": ["Our DFT code, r²SCAN+rVV10 single point with density of states (12 atoms, 60 k-points, 594-point k-mesh for the density of states): 21 s on 16 vCPUs (AMD EPYC)."]}}